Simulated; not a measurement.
{"formula": "K4PaTa3O12", "space_group": "Im-3m", "property": "point defect", "of": {"defect": "O vacancy", "site": ["O", "12d", 0.25, 0, 0.5]}, "method": {"name": "r²SCAN supercell at one k-point, searched from several starting structures in PBEsol, corrected for its size, and set against HSE06's band edges", "program": "VASP 6.6.1, with our DFT code for the band edges and the permittivity, and pydefect 0.10.1 for the correction", "known_error": "Seven anion vacancies' levels were 0.6 eV from measured ones on average; formation energies were 0.5 eV off for Schottky and Frenkel pairs, nearly all in halides, and a like calculation of neutral oxygen vacancies was 0.8 eV off."}, "notes": ["The band edges are HSE06's, by our DFT code, 4.1 eV apart. Aligned by the mean electrostatic potential, HSE06's valence-band top lies 0.70 eV below r²SCAN's, and its conduction-band bottom 0.24 eV above r²SCAN's, whose gap is 3.17 eV with the supercell's settings. These values leave out spin–orbit coupling, which narrows the ground state's gap by 0.16 eV. Unless it is said below, a deep level stays put while those edges move, so its depth changes by that edge's shift.", "The remaining notes are on the crystal's structure and ground state.", "Few compounds of Pa have been made, so a missing competing phase is likelier than usual.", "Where empty 5f levels set the gap, that in r²SCAN can be far narrower than a hybrid functional's, and we haven't tested it against measurement.", "With spin–orbit coupling a gap in r²SCAN is usually too narrow, so it needn't be nearer the real one than the gap without."], "caution": "Some of these results are doubtful; see the notes after them.", "structure": {"cell": {"a": 8.171}, "sites": [["K", "8c", 0.25, 0.25, 0.25], ["Pa", "2a", 0, 0, 0], ["Ta", "6b", 0, 0.5, 0.5], ["O", "12d", 0.25, 0, 0.5], ["O", "12e", 0.2618, 0, 0]], "relaxed_in": "r²SCAN", "starting_structure": "a calculated one from the Alexandria database"}, "values": {"stable_charges": null, "transition_levels": null, "formation_energy_with_fermi_level_at_valence_band_top_eV": null, "formation_energy_with_fermi_level_in_mid_gap_eV": null}, "ground_state": {"method": "r²SCAN", "program": "our DFT code", "energy_above_hull_meV_per_atom": 33, "magnetic_order": "none"}, "notes_on_the_results": {"notes": ["By its imaginary polar vibration the perfect crystal would distort at 0 K, and these numbers are for the undistorted form.", "Charges from +2 to 0 were calculated, in a supercell of 80 atoms whose images lie 11.6 Å apart. There, at one mean-value k-point, away from Γ, VASP relaxed seven defect structures with PBEsol, and then, with r²SCAN, the best at each charge that the defect held. A relaxation stops, often at its first step in the second functional, once it is predicted to gain under 4 meV more in the first or 8 meV in the second, and that gain is counted. One that runs out of steps may have up to 50 meV left. The size correction (after Kumagai and Oba) uses a static permittivity taken as over 200. In our DFT code's perturbation theory with r²SCAN a polar vibration is imaginary, at 185i cm⁻¹, so the crystal has no static permittivity of its own, and that vibration is taken as real and very soft. Of two sites it is on the one that is lowest at a charge of +2, by 1.24 eV in PBEsol. Its other charges were started only there, and on another site its levels may differ.", "In our DFT code's perturbation theory with r²SCAN a polar vibration at Γ is imaginary, at 185i cm⁻¹, so the crystal would distort, unless zero-point motion or heat holds it. The numbers below are for its undistorted form, and may include some of that distortion's gain. Any correction for the cell's size uses a stand-in for its permittivity. So they are printed only as calculated, and, whatever is said below, none counts as a value.", "The defect's levels aren't settled, since the perfect crystal itself gains by the distortion that the defect sets off.", "What follows is what came out all the same, and none of it is settled. Started from the distortion around one of the defect's states, the perfect supercell falls by 0.44 eV in PBEsol, and each state's energy may hold a gain of that kind. As the Fermi level rises through the gap, the defect's charge goes from +2 to +1, then 0. (+2/+1) lies 3.89 eV above the valence-band top and 0.21 eV below the conduction-band bottom: its electron traps itself on a single Ta (one with 5 O neighbours), though it is at the point of spreading. That comes from the closed shell's own orbital, counted from the band edge, which avoids the self-interaction that spreads such a carrier. This level moves with that edge, so HSE06's shift is no part of its depth. In our tests an electron that spreads this far over its neighbours came out up to 1 eV deeper than in HSE06, where that charge often wasn't stable. (+1/0) isn't settled: at a charge of 0, a further electron may well be held like the one before it, but this method can't show by how much. It isn't known whether the defect can turn negative.", "At a charge of +2, its 2 nearest Ta (at first 2.04 Å away) move about 0.3 Å outwards. At a charge of +1 the defect has the trapped electron. 36% of its orbital is on one Ta, with 9% on another Ta, 4.5 Å away. The first Ta's 5 bonds to O, of 1.83 to 2.16 Å, change by between −0.03 and +0.08 Å.", "Formation energy, not settled: −3.05 eV with the Fermi level in mid-gap (−7.15 eV at the valence-band top and 0.85 eV or less at the conduction-band bottom), under the conditions of growth that favour the defect most, with a chemical potential, counted from the element at 0 K, of −4.85 eV for O, in equilibrium with elemental Ta, solid KTaO₃ from the Materials Project and solid K₃TaO₄ (structure by analogy). Under the conditions that favour it least, it costs 3.75 eV more. Where the energy is below zero, the defect would form until it had moved the Fermi level. These energies put the crystal 33 meV per atom above its competing phases of other formulas, so it is taken as level with them, which narrows the chemical potentials' range or fixes them.", "At a charge of +1 the defect can capture a hole from the valence-band top, which frees 3.89 eV. Its luminescence isn't settled, since its levels aren't, so these numbers are only for information. The atoms then move, by 2.7 amu^½ Å in mass-weighted distance, and give 0.98 eV to phonons, so the emission peaks at 2.91 eV. Of that relaxation, 0.35 eV is the correction for the cell's size, mostly for the ions' polarisation beyond it. The motion and its forces are only those within the cell. By the forces that set off that motion, the phonons' mean energy is 63 meV, and so the Huang–Rhys factor is 16. That makes the band 0.58 eV wide at half its height in the cold, and 0.64 eV at 300 K. The two states' parabolas cross 2.2 eV up, which is the classical barrier to capture without light. Any error in HSE06's gap passes into these energies."]}, "run_times": {"this_property": ["Our DFT code, r²SCAN single point (20 atoms, 32 k-points): 8 s on 4 vCPUs (Intel Xeon).", "Our DFT code, HSE06 single point with band energies (20 atoms, 3×3×3 k-mesh, bands at 1 k-point): 30 s on 16 vCPUs (Intel Xeon).", "Our DFT code, r²SCAN single point with band energies (20 atoms, 4×4×4 k-mesh, bands at 4 k-points): 12 s on 4 vCPUs (Intel Xeon).", "Our DFT code, r²SCAN DFPT Γ-point phonons, permittivity and Born charges with their ground state (20 atoms, 32 k-points, 128-point k-mesh for the field's response in a reduced basis): 5.6 min on 16 vCPUs (Intel Xeon).", "pydefect, finite-size charge corrections, 8 runs: 2 to 4 s each on 4 vCPUs (AMD EPYC), summing to 21 s.", "Its runs, timed or not, include those on the perfect crystal, and any on an element, but not those behind its hull of competing phases."]}}